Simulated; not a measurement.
{"material": "ScP on α-Ga₂O₃(0001)", "family": "contacts to zinc oxide and gallium oxide", "design": {"semiconductor": "alpha-Ga2O3", "face": "(0001)", "contact": "ScP"}, "name": "ScP on α-Ga₂O₃(0001)", "semiconductor": "alpha-Ga2O3", "semiconductor_face": "(0001)", "contact": "ScP", "contact_structure": "relaxed from COD 2310238", "contact_space_group": "Fm-3m", "spin": "none, so any magnetic order is left out", "terminating_element": null, "segregated_element": null, "method": "Periodic cells of alternating semiconductor and contact, each with two interfaces and its own orientation of the contact, which takes the strain. The learned potential PET-MAD chose each cell's endings and arrangement. Our DFT code then relaxed all but the semiconductor's middle in r²SCAN (PAW, 480 eV). A barrier joins r²SCAN's Fermi level to the bulk's HSE06 band edges through the electrostatic potential in that middle, with spin–orbit coupling in the valence edge. It and the interface energy are means of the cell's two interfaces. The interface energy is against the bulk semiconductor and the strained contact, whose strain energy is the learned potential's, at the chemical potentials given, which are in the middle of any range that is left free, and against the pure element for any added atoms. That with no reservoir has each cell at the potentials that favour it least, of those that the two crystals allow. A relaxation has settled once its forces are under 0.12 eV/Å and the next step promises under 0.03 eV, or once they are under 0.35 eV/Å and two steps have gained under 0.03 eV.", "check_against_measurements": {"summary": "This method failed its comparison with measurements on such contacts. Against published electron barriers of 28 contacts on ZnO and β-Ga₂O₃, it was 0.57 eV off (root mean square), and 0.28 eV too low on average. The difference between two contacts was 0.75 eV off, which is worse than the 0.25 eV of predicting none, as it makes barriers vary with the metal far more than measured ones do. Compounds and interface energies are unchecked. That comparison came before the search was made to favour stoichiometric faces, and a rerun of most of its cases was still worse than predicting none. The calculated gaps of ZnO and β-Ga₂O₃ are only 2.50 and 4.19 eV, against a measured 3.35 (as quoted in Allen's thesis, University of Canterbury, 2008) and 4.88 (as quoted by Mock et al., Physical Review B 96, 245205, 2017), so hole barriers are probably too low. So these values are this method's, and aren't known to be a real contact's.", "properties": {}}, "notes": ["every interface is clean and at 0 K; the search lets the outer 3 to 4 Å of each crystal mix, which for a reactive metal can take up most or all of the contact, as that may be only 11 Å thick", "the search is short and can miss the lowest arrangement, and the barriers have no image lowering or band bending", "the k-mesh is shifted to leave out the zone's centre, so states at a band's very edge aren't sampled; a negative barrier means that the Fermi level lies in the band, and its size is rough", "VASP supplied the band edges' small steps from the k-mesh to the true extrema, and the spin–orbit shift", "in choosing the cells, any more or less O than a stoichiometric face has was priced at whichever end of the semiconductor's range of chemical potentials favours it least"], "caution": "Some of these results are doubtful; see the notes after them.", "electron_barrier_eV": 0.13, "hole_barrier_eV": 4.49, "hse06_band_gap_eV": 4.62, "interface_energy_J_per_m2": -2.1, "interface_energy_with_no_reservoir_J_per_m2": 1.21, "values_are": "means over the cells", "cells_without_a_result": 0, "barrier_standard_error_eV": 0.56, "barrier_standard_error_is": "from the difference between a cell's two interfaces", "chemical_potentials_against_the_elements_eV": {"Ga": -2.59, "O": -1.72, "Sc": -1.71, "P": -1.71}, "cells": [{"contact_face": "(100)", "contact_strains_percent": [-2.6, -6.3], "area_angstrom2": 64.5, "formula": "Ga53O89P24Sc30", "electron_barrier_eV": 0.13, "hole_barrier_eV": 4.49, "interface_energy_J_per_m2": -2.1, "rough_electron_barriers_at_the_semiconductors_upper_and_lower_faces_from_the_field_in_its_middle_eV": [0.69, -0.43], "depth_of_the_deepest_atom_whose_bonding_differs_from_the_bulks_angstrom": 5.0, "k_mesh": [6, 2, 1], "largest_force_eV_per_angstrom": 0.045, "relaxation_settled": true, "thickest_mixed_layer_angstrom": 2.0, "contact_atoms": 54, "contact_atoms_over_3.6_angstrom_from_the_semiconductors": 31, "structure_from_the_learned_potential": {"lattice_angstrom": [[4.984, 0.0, 0.0], [-2.492, 12.95, 0.0], [-2.256, 2.259, 37.552]], "species": ["Sc", "Sc", "Sc", "Sc", "Sc", "P", "P", "P", "P", "P", "P", "P", "Sc", "O", "Sc", "Sc", "O", "Sc", "O", "Ga", "O", "O", "Sc", "O", "O", "O", "Ga", "Ga", "Ga", "Ga", "Ga", "O", "O", "O", "O", "O", "O", "O", "O", "O", "Ga", "Ga", "Ga", "Ga", "Ga", "Ga", "O", "O", "O", "O", "O", "O", "O", "O", "O", "Ga", "Ga", "Ga", "Ga", "Ga", "Ga", "O", "O", "O", "O", "O", "O", "O", "O", "O", "Ga", "Ga", "Ga", "Ga", "Ga", "Ga", "O", "O", "O", "O", "O", "O", "O", "O", "O", "Ga", "Ga", "Ga", "Ga", "Ga", "Ga", "O", "O", "O", "O", "O", "O", "O", "O", "O", "Ga", "Ga", "Ga", "Ga", "Ga", "Ga", "O", "O", "O", "O", "O", "O", "O", "O", "O", "Ga", "Ga", "Ga", "Ga", "Ga", "Ga", "O", "O", "O", "O", "O", "O", "O", "O", "O", "Ga", "Ga", "Ga", "Ga", "Ga", "Ga", "O", "O", "O", "O", "O", "O", "O", "O", "O", "Ga", "Ga", "Ga", "Ga", "Ga", "O", "O", "O", "O", "Sc", "O", "O", "O", "Sc", "O", "Sc", "Sc", "Sc", "O", "P", "P", "Sc", "P", "P", "Sc", "Sc", "Sc", "P", "Sc", "P", "P", "Sc", "P", "Sc", "P", "Sc", "P", "Sc", "P", "Sc", "P", "Sc", "P", "Sc", "P", "Sc", "P", "Sc", "P", "Sc", "P"], "cartesian_positions_angstrom": [[-0.357, 7.352, -15.999], [-0.368, 2.14, -15.976], [-0.245, 12.574, -15.929], [2.28, 9.858, -15.924], [2.084, 4.677, -15.78], [2.255, 12.46, -15.872], [2.105, 2.153, -15.7], [-0.402, 4.748, -15.597], [2.099, 7.265, -15.577], [-0.194, 9.99, -15.399], [4.097, 0.147, -13.894], [-1.188, 9.048, -13.653], [3.494, 6.238, -13.322], [2.446, 4.508, -13.232], [2.921, 2.53, -13.089], [1.216, 8.212, -12.921], [0.324, 6.41, -12.818], [0.115, 11.234, -12.598], [1.64, 1.636, -11.933], [1.24, 5.16, -11.79], [1.227, 9.808, -11.72], [2.447, 6.868, -11.592], [0.148, 0.356, -11.441], [-1.51, 11.38, -11.411], [4.079, 2.346, -11.26], [0.808, 12.509, -11.105], [2.423, 10.209, -10.328], [2.562, 1.685, -10.241], [0.157, 3.674, -10.276], [-0.094, 11.701, -9.65], [2.56, 7.106, -9.667], [1.22, 0.209, -9.478], [1.598, 2.949, -9.275], [1.764, 8.76, -9.188], [-0.96, 10.12, -9.136], [-0.699, 7.207, -9.122], [4.095, 4.472, -9.03], [1.553, 5.744, -9.03], [1.648, 11.343, -8.931], [3.602, 1.207, -8.786], [0.014, 8.656, -8.198], [2.454, 4.318, -8.159], [4.909, 0.045, -8.084], [-0.027, 5.789, -7.824], [2.482, 10.086, -7.501], [2.55, 1.454, -7.238], [-1.683, 11.674, -6.844], [0.752, 1.343, -6.819], [0.762, 7.35, -6.837], [0.978, 4.345, -6.814], [0.734, 9.948, -6.807], [-1.528, 8.653, -6.808], [3.28, 5.663, -6.787], [3.261, 3.056, -6.717], [0.986, 12.887, -6.624], [2.484, 7.181, -5.945], [-0.024, 11.451, -5.856], [0.034, 2.973, -5.902], [2.505, 4.371, -5.326], [0.008, 8.577, -5.334], [4.962, 0.004, -5.229], [-0.748, 4.196, -4.504], [1.724, 5.903, -4.519], [-0.984, 7.188, -4.519], [1.743, 8.519, -4.538], [-0.762, 10.185, -4.537], [1.519, 11.486, -4.499], [-0.766, 12.825, -4.518], [4.22, 1.583, -4.523], [1.529, 2.875, -4.543], [0.0, 5.755, -3.657], [2.492, 10.072, -3.657], [2.492, 1.439, -3.657], [2.492, 7.194, -3.064], [0.0, 11.511, -3.064], [0.0, 2.878, -3.064], [3.249, 8.761, -2.24], [0.757, 7.066, -2.24], [3.471, 5.755, -2.24], [3.249, 0.128, -2.24], [-1.736, 11.382, -2.24], [0.979, 10.072, -2.24], [0.757, 4.445, -2.24], [3.249, 2.75, -2.24], [0.979, 1.439, -2.24], [0.0, 8.633, -1.417], [0.0, 0.0, -1.417], [2.492, 4.316, -1.417], [0.0, 5.755, -0.823], [2.492, 10.072, -0.823], [2.492, 1.439, -0.823], [1.736, 5.627, 0.0], [-0.757, 7.322, 0.0], [1.513, 8.633, 0.0], [-0.757, 9.944, 0.0], [1.736, 11.639, 0.0], [-0.979, 12.95, 0.0], [4.228, 1.311, 0.0], [1.736, 3.006, 0.0], [4.005, 4.316, 0.0], [2.492, 7.194, 0.823], [0.0, 11.511, 0.823], [0.0, 2.878, 0.823], [0.0, 8.633, 1.417], [2.492, 12.95, 1.417], [2.492, 4.316, 1.417], [0.757, 10.2, 2.24], [3.249, 8.505, 2.24], [0.979, 7.194, 2.24], [0.757, 1.567, 2.24], [0.757, 12.821, 2.24], [-1.513, 11.511, 2.24], [3.249, 5.884, 2.24], [0.757, 4.188, 2.24], [3.471, 2.878, 2.24], [2.492, 10.072, 3.064], [2.492, 1.439, 3.064], [0.0, 5.755, 3.064], [2.492, 7.194, 3.657], [0.0, 11.511, 3.657], [0.0, 2.878, 3.657], [-0.759, 7.076, 4.444], [1.758, 8.79, 4.5], [-0.947, 10.113, 4.568], [1.748, 11.394, 4.577], [1.705, 0.097, 4.521], [3.971, 1.449, 4.452], [1.695, 2.795, 4.512], [-0.711, 4.423, 4.536], [1.498, 5.713, 4.526], [0.01, 8.592, 5.27], [2.445, 13.02, 5.324], [2.568, 4.33, 5.367], [2.519, 10.091, 5.927], [2.419, 1.468, 5.85], [-0.011, 5.727, 5.921], [3.197, 5.672, 6.606], [0.794, 7.309, 6.632], [3.085, 2.99, 6.674], [3.45, 0.054, 6.698], [0.728, 1.301, 6.682], [-1.462, 8.686, 6.74], [0.808, 9.936, 6.833], [-1.788, 11.614, 7.074], [0.544, 4.475, 7.366], [-0.225, 2.789, 7.377], [0.031, 11.537, 7.361], [2.595, 7.168, 7.428], [0.104, 8.581, 8.117], [2.281, 12.914, 8.374], [-0.856, 7.047, 8.813], [4.472, 1.757, 8.887], [1.681, 7.978, 8.914], [0.84, 11.837, 9.02], [0.367, 5.396, 9.247], [-0.738, 9.654, 9.483], [2.196, 5.372, 9.847], [-1.674, 12.814, 10.01], [3.104, 8.16, 10.227], [-0.187, 3.838, 10.467], [-0.418, 11.354, 10.491], [0.384, 1.834, 10.684], [2.937, 4.175, 11.102], [2.248, 2.258, 11.321], [2.005, 10.173, 11.752], [-0.542, 6.602, 11.926], [2.355, 1.836, 13.348], [-0.141, 1.842, 13.459], [-0.164, 12.199, 13.464], [-0.047, 9.645, 13.705], [2.346, 12.162, 13.646], [2.482, 6.949, 13.781], [2.367, 4.404, 13.733], [-0.106, 4.484, 13.793], [2.441, 9.527, 13.787], [0.002, 7.086, 13.94], [-0.126, 1.829, 16.268], [2.359, 12.207, 16.32], [-0.133, 12.198, 16.276], [-0.133, 9.611, 16.376], [-0.147, 7.002, 16.52], [-0.119, 4.404, 16.405], [2.375, 4.412, 16.374], [2.366, 1.82, 16.257], [2.354, 9.624, 16.393], [2.355, 7.021, 16.437], [2.358, 1.838, 18.9], [-0.114, 12.193, 19.056], [2.378, 12.2, 18.955], [2.361, 9.62, 19.043], [2.344, 7.016, 19.099], [2.366, 4.424, 19.033], [-0.124, 4.42, 19.06], [-0.13, 1.818, 19.031], [-0.13, 9.606, 19.045], [-0.145, 7.017, 19.157]]}, "structure_relaxed_in_r2scan": {"lattice_angstrom": [[4.984, 0.0, 0.0], [-2.492, 12.95, 0.0], [-2.415, 2.084, 37.492]], "species": ["Sc", "Sc", "Sc", "Sc", "Sc", "P", "P", "P", "P", "P", "P", "P", "Sc", "O", "Sc", "Sc", "O", "Sc", "O", "Ga", "O", "O", "Sc", "O", "O", "O", "Ga", "Ga", "Ga", "Ga", "Ga", "O", "O", "O", "O", "O", "O", "O", "O", "O", "Ga", "Ga", "Ga", "Ga", "Ga", "Ga", "O", "O", "O", "O", "O", "O", "O", "O", "O", "Ga", "Ga", "Ga", "Ga", "Ga", "Ga", "O", "O", "O", "O", "O", "O", "O", "O", "O", "Ga", "Ga", "Ga", "Ga", "Ga", "Ga", "O", "O", "O", "O", "O", "O", "O", "O", "O", "Ga", "Ga", "Ga", "Ga", "Ga", "Ga", "O", "O", "O", "O", "O", "O", "O", "O", "O", "Ga", "Ga", "Ga", "Ga", "Ga", "Ga", "O", "O", "O", "O", "O", "O", "O", "O", "O", "Ga", "Ga", "Ga", "Ga", "Ga", "Ga", "O", "O", "O", "O", "O", "O", "O", "O", "O", "Ga", "Ga", "Ga", "Ga", "Ga", "Ga", "O", "O", "O", "O", "O", "O", "O", "O", "O", "Ga", "Ga", "Ga", "Ga", "Ga", "O", "O", "O", "O", "Sc", "O", "O", "O", "Sc", "O", "Sc", "Sc", "Sc", "O", "P", "P", "Sc", "P", "P", "Sc", "Sc", "Sc", "P", "Sc", "P", "P", "Sc", "P", "Sc", "P", "Sc", "P", "Sc", "P", "Sc", "P", "Sc", "P", "Sc", "P", "Sc", "P", "Sc", "P", "Sc", "P"], "cartesian_positions_angstrom": [[-0.257, 7.525, -15.928], [-0.193, 2.316, -15.925], [-0.044, 12.702, -15.982], [2.459, 10.056, -15.843], [2.214, 4.847, -15.707], [2.463, 12.667, -15.788], [2.289, 2.297, -15.675], [-0.269, 4.906, -15.497], [2.208, 7.424, -15.556], [0.006, 10.176, -15.518], [4.118, 0.23, -13.857], [-1.352, 9.001, -13.568], [3.54, 6.38, -13.193], [2.444, 4.584, -13.219], [2.878, 2.615, -13.099], [1.101, 8.402, -13.066], [0.389, 6.586, -12.648], [0.025, 11.27, -12.733], [1.594, 1.726, -11.9], [1.283, 5.215, -11.783], [1.105, 9.918, -11.683], [2.6, 6.567, -11.36], [0.113, 0.434, -11.454], [-1.497, 11.399, -11.337], [4.066, 2.402, -11.227], [0.75, 12.65, -11.11], [2.383, 10.185, -10.379], [2.581, 1.64, -10.266], [0.181, 3.708, -10.294], [-0.159, 11.655, -9.787], [2.571, 7.05, -9.593], [1.237, 0.2, -9.406], [1.614, 2.924, -9.256], [1.761, 8.731, -9.154], [-1.003, 10.094, -9.09], [-0.713, 7.176, -8.974], [4.135, 4.437, -8.952], [1.557, 5.726, -8.879], [1.6, 11.326, -8.975], [3.63, 1.25, -8.768], [0.02, 8.662, -8.185], [2.468, 4.261, -8.154], [4.863, 0.008, -8.117], [-0.023, 5.764, -7.762], [2.487, 10.065, -7.567], [2.502, 1.431, -7.3], [-1.732, 11.653, -6.807], [0.728, 1.311, -6.775], [0.764, 7.347, -6.758], [0.981, 4.312, -6.744], [0.745, 9.937, -6.791], [-1.534, 8.665, -6.75], [3.291, 5.635, -6.704], [3.229, 3.012, -6.677], [0.949, 12.881, -6.627], [2.493, 7.181, -5.936], [-0.037, 11.442, -5.873], [0.008, 2.937, -5.9], [2.489, 4.357, -5.324], [0.012, 8.578, -5.335], [4.961, -0.011, -5.266], [-0.76, 4.181, -4.472], [1.728, 5.896, -4.481], [-0.983, 7.196, -4.481], [1.737, 8.515, -4.494], [-0.754, 10.186, -4.514], [1.513, 11.488, -4.481], [-0.776, 12.814, -4.49], [4.222, 1.562, -4.496], [1.513, 2.87, -4.496], [0.0, 5.755, -3.657], [2.492, 10.072, -3.657], [2.492, 1.439, -3.657], [2.492, 7.194, -3.064], [0.0, 11.511, -3.064], [0.0, 2.878, -3.064], [3.249, 8.761, -2.24], [0.757, 7.066, -2.24], [3.471, 5.755, -2.24], [3.249, 0.128, -2.24], [-1.736, 11.382, -2.24], [0.979, 10.072, -2.24], [0.757, 4.445, -2.24], [3.249, 2.75, -2.24], [0.979, 1.439, -2.24], [0.0, 8.633, -1.417], [0.0, 0.0, -1.417], [2.492, 4.316, -1.417], [0.0, 5.755, -0.823], [2.492, 10.072, -0.823], [2.492, 1.439, -0.823], [1.736, 5.627, 0.0], [-0.757, 7.322, 0.0], [1.513, 8.633, 0.0], [-0.757, 9.944, 0.0], [1.736, 11.639, 0.0], [-0.979, 12.95, 0.0], [4.228, 1.311, 0.0], [1.736, 3.006, 0.0], [4.005, 4.316, 0.0], [2.492, 7.194, 0.823], [0.0, 11.511, 0.823], [0.0, 2.878, 0.823], [0.0, 8.633, 1.417], [2.492, 12.95, 1.417], [2.492, 4.316, 1.417], [0.757, 10.2, 2.24], [3.249, 8.505, 2.24], [0.979, 7.194, 2.24], [0.757, 1.567, 2.24], [0.757, 12.821, 2.24], [-1.513, 11.511, 2.24], [3.249, 5.884, 2.24], [0.757, 4.188, 2.24], [3.471, 2.878, 2.24], [2.492, 10.072, 3.064], [2.492, 1.439, 3.064], [0.0, 5.755, 3.064], [2.492, 7.194, 3.657], [0.0, 11.511, 3.657], [0.0, 2.878, 3.657], [-0.753, 7.085, 4.409], [1.746, 8.79, 4.466], [-0.958, 10.105, 4.526], [1.749, 11.393, 4.542], [1.698, 0.102, 4.48], [3.975, 1.438, 4.42], [1.711, 2.801, 4.468], [-0.716, 4.431, 4.499], [1.497, 5.71, 4.492], [0.004, 8.594, 5.281], [2.445, 13.016, 5.341], [2.57, 4.334, 5.367], [2.509, 10.09, 5.926], [2.421, 1.467, 5.843], [-0.009, 5.728, 5.933], [3.192, 5.689, 6.562], [0.8, 7.311, 6.606], [3.102, 2.99, 6.636], [3.431, 0.042, 6.662], [0.725, 1.336, 6.619], [-1.473, 8.682, 6.698], [0.786, 9.939, 6.791], [-1.797, 11.633, 7.015], [0.545, 4.477, 7.33], [-0.222, 2.793, 7.389], [0.015, 11.535, 7.372], [2.606, 7.162, 7.455], [0.104, 8.582, 8.122], [2.262, 12.888, 8.415], [-0.875, 7.066, 8.768], [4.464, 1.729, 8.85], [1.684, 8.0, 8.894], [0.835, 11.814, 9.0], [0.347, 5.404, 9.282], [-0.744, 9.671, 9.443], [2.19, 5.35, 9.775], [-1.628, 12.822, 9.958], [3.091, 8.208, 10.242], [-0.205, 3.803, 10.364], [-0.425, 11.348, 10.538], [0.412, 1.846, 10.685], [2.932, 4.175, 11.09], [2.245, 2.278, 11.298], [2.021, 10.229, 11.68], [-0.667, 6.521, 11.853], [2.368, 1.848, 13.353], [-0.123, 1.84, 13.402], [-0.129, 12.186, 13.359], [0.027, 9.655, 13.77], [2.381, 12.178, 13.654], [2.526, 6.953, 13.843], [2.385, 4.414, 13.7], [-0.087, 4.462, 13.815], [2.516, 9.543, 13.689], [0.049, 7.077, 13.798], [-0.11, 1.821, 16.268], [2.386, 12.202, 16.297], [-0.106, 12.208, 16.317], [-0.108, 9.612, 16.371], [-0.118, 7.002, 16.5], [-0.107, 4.412, 16.38], [2.389, 4.402, 16.382], [2.382, 1.823, 16.227], [2.38, 9.632, 16.412], [2.382, 7.021, 16.439], [2.4, 1.831, 18.896], [-0.066, 12.188, 19.028], [2.425, 12.198, 19.031], [2.362, 9.607, 19.039], [2.341, 7.01, 19.115], [2.379, 4.419, 19.027], [-0.111, 4.424, 19.035], [-0.088, 1.829, 18.953], [-0.128, 9.6, 19.083], [-0.148, 7.01, 19.144]]}}], "notes_on_the_results": {"notes": ["in cell 1 one or more of the contact's atoms have at least four O neighbours, as in their oxide, which the mixed layer's thickness can miss; the barrier is that of this reacted interface", "in cell 1 the two interfaces together hold much more O than the semiconductor's formula gives, as the search could add and remove atoms; a real contact with less O to draw on could have another barrier", "at electron barriers under 0.27 eV the Fermi level is inside r²SCAN's own conduction band, whose electrons may hold the barrier up", "in its cell the two crystals have mixed, so the interface isn't abrupt: the barrier there is that of the mixed layer found, and not of the contact's own crystal and face, and the interface energy includes the heat of that reaction, as far as this thin cell and short search let it go", "the search could add or remove atoms at the chemical potentials given, as if from a reservoir, and the interface energy includes what that gained; had the two crystals been their only source, with pure elements left over, the same cells would give 1.21 J/m², or less if those elements reacted in turn"]}, "run_times": ["structure search with the learned potential PET-MAD (196 atoms): 794 s on 16 vCPUs (AMD EPYC).", "r²SCAN relaxation in our DFT code (196 atoms): 750 s on 16 vCPUs (Intel Xeon).", "r²SCAN single point in our DFT code (196 atoms): 822 s on 16 vCPUs (Intel Xeon)."]}